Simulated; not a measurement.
{"material": "amorphous LaAlO₃", "defect": "As in place of O", "method": "These results are calculated by density functional theory, in the hybrid HSE06 unless a key names another functional. The film is modelled by 6 periodic cells, with no surface, which were chosen from 8 for a low energy and a wide gap. First the learned potential PET-MAD-S 1.6 quenched them from the melt at about 60 K/ps, with springs to keep hot anions from pairing. r²SCAN then aged each by keeping whichever of over 100 local disturbances lowered it, and r²SCAN+rVV10 relaxed it to zero stress. Plain r²SCAN then relaxed its atoms once more. Each site is a random O atom of a cell. The film only relaxes about the defect, and isn't melted or annealed with it, so an impurity that was there during growth may be bonded otherwise. Our plane-wave PAW DFT code relaxed each charge at fixed volume and spin, first in r²SCAN (500 eV) from distorted starts and from the neighbouring charges' structures, and then in HSE06 (450 eV) from the best of those, at the k-point (¼, ¼, ¼), with Γ too for the band edges. Spin–orbit coupling and zero-point motion are left out. Charged cells have Kumagai and Oba's correction, and vertical levels that of Gake et al., both in our own code, with the film's dielectric constants from perturbation theory in r²SCAN, at Γ in one to three of its cells.", "known_error": "In our tests, mostly on vacancies, H and main-group guests in oxides and nitrides, a site's thermodynamic level in HSE06 moved by 0.05 eV in VASP at the same structures (root mean square), by 0.2 in a cell four times as large, and by 0.2 with 60% more starts, which moved a mean of six sites by 0.1. Most hardly moved, and a few by 1 eV or more. Those starts moved HSE06's vertical levels by 0.4 eV, and formation energies in both HSE06 and r²SCAN by 0.2, apart from two sites in Si₃N₄. Where we compared them, HSE06's gaps of such cells lay from about 1.5 eV under measured ones (SiO₂ and AlN) to about 1 over (Nb₂O₅), so whether a level near an edge is in a real film's gap isn't settled.", "check_against_measurements": "In HSE06, eleven vertical levels in amorphous oxides were 0.9 eV from measured absorption, photoemission and detrapping energies (root mean square), which misses our bar of 0.6, though an absorption also has the attraction that these leave out. The error in a change was 1.2 eV, against 2.1 for predicting none. HSE06's thermodynamic levels in two silicate glasses failed against redox potentials in melts: under 80% of pairs were in order, and changes were worse than predicting none. A melt compensates each charge and these cells don't, and the errors follow the defect's charge, by about 1 eV for each unit.", "definitions": "A level is the Fermi level at which two relaxed charges are equal in energy, whatever barrier lies between them. A vertical level keeps the atoms of its first charge, and has no attraction between electron and hole. Each method's edges are its own highest filled and lowest empty levels of the same cell with nothing added. They can be tail states, and they and the film's own traps can lie on the miscoordinated atoms that a fast quench leaves. U is the level at which a charge gains an electron less that at which it loses one. It is given only at sites where every carrier is on or beside the defect, so its mean needn't be the difference of the mean levels. A carrier counts as spread if under about half of it lies in a sphere of 15 atoms' volume. So small a cell can't hold a shallow, hydrogen-like state. A state with no unpaired electron is spin-restricted. Each method has its own state of each charge, which is the lowest that it found, except that one with a spread carrier has to be 0.7 eV lower to count, and one with a carrier trapped elsewhere 0.5 eV. Charges that weren't tried can be lower, as the film itself can trap further carriers. A bond is any contact within 0.45 Å of the covalent radii's sum that no third atom bridges at over 80°. Formation energies have the Fermi level at the method's own valence edge, and exchange atoms with black As and O₂ molecules. They leave out what the glass itself gained, where undoing the defect shows a gain.", "charges_tried": ["+1", "0", "−1"], "sites": 6, "levels": [{"charges": "+1/0", "above_valence_edge_in_hse06_ev": {"mean": 3.22, "standard_deviation": 0.27, "sites": 6}, "below_conduction_edge_in_hse06_ev": {"mean": 2.04, "standard_deviation": 0.3, "sites": 6}, "above_valence_edge_by_site_in_hse06_ev": [3.72, 3.25, 3.17, 2.96, 3.06, 3.19], "above_valence_edge_in_r2scan_ev": {"mean": 2.39, "standard_deviation": 0.25, "sites": 6}}, {"charges": "0/−1", "above_valence_edge_in_hse06_ev": {"mean": 2.88, "standard_deviation": 0.25, "sites": 6}, "below_conduction_edge_in_hse06_ev": {"mean": 2.39, "standard_deviation": 0.3, "sites": 6}, "above_valence_edge_by_site_in_hse06_ev": [3.08, 3.06, 2.74, 2.5, 2.78, 3.12], "above_valence_edge_in_r2scan_ev": {"mean": 2.14, "standard_deviation": 0.23, "sites": 6}}, {"charges": "+1/−1", "above_valence_edge_in_hse06_ev": {"mean": 3.05, "standard_deviation": 0.23, "sites": 6}, "below_conduction_edge_in_hse06_ev": {"mean": 2.21, "standard_deviation": 0.28, "sites": 6}, "above_valence_edge_by_site_in_hse06_ev": [3.4, 3.16, 2.96, 2.73, 2.92, 3.16], "above_valence_edge_in_r2scan_ev": {"mean": 2.27, "standard_deviation": 0.23, "sites": 6}}], "vertical_levels": [{"from_charge": "+1", "to_charge": "0", "above_valence_edge_in_hse06_ev": {"mean": 5.34, "standard_deviation": 0.14, "sites": 4}, "below_conduction_edge_in_hse06_ev": {"mean": -0.04, "standard_deviation": 0.18, "sites": 4}, "above_valence_edge_by_site_in_hse06_ev": [null, 5.26, 5.49, 5.2, null, 5.42], "notes_on_hse06": ["At 2 of the 6 sites there is no value, as a carrier lay away from the defect, the orbital nearest the gap wasn't the defect's, the changed state wasn't found on it, or a calculation failed. The mean leaves such sites out.", "At 2 of the 6 sites it lies within the conduction band."]}, {"from_charge": "0", "to_charge": "+1", "above_valence_edge_in_hse06_ev": {"mean": 1.09, "standard_deviation": 0.26, "sites": 6}, "below_conduction_edge_in_hse06_ev": {"mean": 4.17, "standard_deviation": 0.31, "sites": 6}, "above_valence_edge_by_site_in_hse06_ev": [1.26, 1.26, 0.96, 0.71, 0.96, 1.41]}, {"from_charge": "0", "to_charge": "−1", "above_valence_edge_in_hse06_ev": {"mean": 3.96, "standard_deviation": 0.33, "sites": 6}, "below_conduction_edge_in_hse06_ev": {"mean": 1.31, "standard_deviation": 0.38, "sites": 6}, "above_valence_edge_by_site_in_hse06_ev": [4.22, 4.07, 3.71, 3.63, 3.69, 4.44]}, {"from_charge": "−1", "to_charge": "0", "above_valence_edge_in_hse06_ev": {"mean": 1.84, "standard_deviation": 0.22, "sites": 6}, "below_conduction_edge_in_hse06_ev": {"mean": 3.43, "standard_deviation": 0.26, "sites": 6}, "above_valence_edge_by_site_in_hse06_ev": [2.03, 2.07, 1.77, 1.48, 1.91, 1.74]}], "u_by_charge_in_hse06_ev": {"0": {"mean": -0.34, "standard_deviation": 0.21, "sites": 6}}, "states_in_hse06": [{"charge": "+1", "sites_by_where_its_carriers_lie": {"on or beside the defect": 6}, "sites_where_it_is_the_lowest_of_the_charges_tried_somewhere_in_the_gap": 6, "sites_by_unpaired_electrons": {"0": 6}, "sites_with_a_new_bond_between_anions": {"As–O": 6}, "bonds_of_the_added_As": {"La": {"mean_number": 2.3, "mean_length_angstrom": 3.15}, "O": {"mean_number": 1.0, "mean_length_angstrom": 1.91}, "Al": {"mean_number": 0.8, "mean_length_angstrom": 2.46}}, "formation_energy_in_r2scan_ev": {"mean": 3.57, "standard_deviation": 1.05, "sites": 6}}, {"charge": "0", "sites_by_where_its_carriers_lie": {"on or beside the defect": 6}, "sites_where_it_is_the_lowest_of_the_charges_tried_somewhere_in_the_gap": 0, "sites_by_unpaired_electrons": {"1": 6}, "sites_by_element_with_most_spin": {"As": 6}, "spin_on_the_added_As_where_the_state_has_unpaired_electrons": {"mean": 0.67, "standard_deviation": 0.04, "sites": 6}, "bonds_of_the_added_As": {"La": {"mean_number": 3.8, "mean_length_angstrom": 3.17}, "Al": {"mean_number": 1.2, "mean_length_angstrom": 2.49}}, "formation_energy_in_r2scan_ev": {"mean": 5.96, "standard_deviation": 1.01, "sites": 6}}, {"charge": "−1", "sites_where_it_is_the_lowest_of_the_charges_tried_somewhere_in_the_gap": 6, "sites_by_unpaired_electrons": {"0": 6}, "bonds_of_the_added_As": {"La": {"mean_number": 3.8, "mean_length_angstrom": 3.11}, "Al": {"mean_number": 1.0, "mean_length_angstrom": 2.38}}, "formation_energy_in_r2scan_ev": {"mean": 8.1, "standard_deviation": 1.07, "sites": 6}}], "film": {"cells": 6, "atoms_in_a_cell": {"Al": 21, "La": 21, "O": 63}, "atoms_of_all_its_cells_by_number_of_bonds_in_r2scan": {"Al": {"4": 109, "5": 17}, "La": {"5": 3, "6": 33, "7": 62, "8": 23, "9": 5}, "O": {"3": 127, "4": 239, "5": 12}}, "density_in_r2scan_rvv10_g_per_cm3": 4.96, "static_dielectric_constant_in_r2scan": 16.1, "electronic_dielectric_constant_in_r2scan": 3.51, "gap_in_hse06_ev": 5.27, "gap_in_r2scan_ev": 4.18, "cells_found_to_trap_one_hole_stably_with_nothing_added_in_hse06": "6 of 6", "level_of_that_hole_above_valence_edge_in_hse06_ev": {"mean": 0.91, "standard_deviation": 0.12, "sites": 6}, "cells_found_to_trap_one_electron_stably_with_nothing_added_in_hse06": "6 of 6", "level_of_that_electron_above_valence_edge_in_hse06_ev": {"mean": 4.81, "standard_deviation": 0.15, "sites": 6}}, "run_times": ["a batch of r²SCAN relaxations in our DFT code, 106 runs (105 atoms): 17 to 757 s each on 16 vCPUs (AMD EPYC, Intel Xeon).", "a batch of r²SCAN single points in our DFT code, 6 runs (105 atoms): 11 to 14 s each on 16 vCPUs (AMD EPYC).", "a batch of HSE06 relaxations in our DFT code, 31 runs (2 to 105 atoms): 22 to 1,383 s each on 16 vCPUs (AMD EPYC, Intel Xeon).", "a batch of HSE06 single points in our DFT code, 12 runs (105 atoms): 31 to 1,062 s each on 16 vCPUs (AMD EPYC)."]}